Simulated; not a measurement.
{"material": "Pb(001) on MoC(10−11) (tungsten carbide structure)", "family": "metal films on conducting carbides and nitrides", "design": {"metal": "Pb(001)", "substrate": "MoC(10-11)"}, "interface": "Pb(001) on MoC(10−11) (tungsten carbide structure)", "metal_structure": "fcc", "model": "A clean film on a clean face, at 0 K. It is strained to a common cell with at least six of its atoms to a layer, and never to a smaller one or a multiple of that, even where the two lattices match, so it usually meets the face at many different sites. The work of adhesion is the work to part them, or twice the metal's surface energy if that is less. The contact angle follows from it by the Young–Dupré equation.", "method": "r²SCAN+rVV10 with PAW at 450 eV, in the DFT code. The learned potential PET-MAD searched for the face's reconstruction and the film's placing, and DFT relaxed the lowest that it found, with the ceramic's lower half held and the film's outer layers rigid. There is no dipole correction. Each material's crystal and surface energy, and an insulator's band edges, were calculated once beforehand, and aren't among this design's timed runs.", "check_against_measurements": {"summary": "The work of adhesion was compared with published wetting, mostly read at second hand (Samsonov 1980, Xiao 1996, Nicholas 1998, Frage 2002, and others). Nearly all is of liquid drops, whose works were divided by 0.78, the median ratio of the liquids' measured tensions to the calculated surface energies. Only six pairs on these crystals were scored, too few for a verdict. Changes between Ag, Cu, Co and Ni on TiN were 0.89 J/m² off, against 1.68 for predicting none. The one change of substrate was 2.7 J/m² off, against a single doubtful angle for Co on ZrN, so the least change is supported only for a change of metal. On TiN and TiC, Ag, Cu, Co and Sn came out 0.5 to 1.2 J/m² too high. Pairs that reacted in the laboratory or were disputed were left out, though some are allowed here, such as Co on TiC. The angle was not scored, and the height is unchecked. Those six are all on the rock salt structure. Two that were found later, Cu on Mo₂C and Ag on Ti₂SnC, were missed by 0.1 and 0.2 J/m². The second was calculated to wet fully, so its value is just twice silver's surface energy. The other structures are unchecked, as are films of Sb, Bi and compounds.", "properties": {"work of adhesion": {"bar": "missed, with an error in a change of 1.30 J/m² where at most 0.45 was allowed, on 4 independent changes where 8 were needed", "least_change_taken_as_resolved": "1.5 J/m²"}}}, "caution": "Some of these results are doubtful; see the notes after them.", "work_of_adhesion_J_per_m2": 0.93, "work_to_part_J_per_m2": 1.72, "work_to_part_before_sides_relax_J_per_m2": 2.1, "work_to_part_by_PET_MAD_J_per_m2": 1.33, "given_back_as_sides_relax_J_per_m2": {"film": 0.32, "ceramic": 0.06}, "contact_angle_degrees": 0, "metal_surface_energy_J_per_m2": 0.47, "ceramic_surface_energy_mean_of_both_faces_J_per_m2": 3.87, "first_layer_above_highest_ceramic_atom_angstrom": 2.34, "first_layer_to_nearest_ceramic_atom": {"Pb–C": {"least_angstrom": 2.61, "mean_angstrom": 3.05, "film_atoms": 9, "film_atoms_near_the_least": 5, "near_means_within_angstrom": 0.35}, "Pb–Mo": {"least_angstrom": 2.89, "mean_angstrom": 2.97, "film_atoms": 9, "film_atoms_near_the_least": 9, "near_means_within_angstrom": 0.35}}, "in_the_top_angstrom_of_a_cell_of_the_bare_face": "1 Mo and 1 C", "area_angstrom2": 109.7, "film_principal_strains": [0.0354, -0.0404], "angle_as_laid_between_film_shortest_in_plane_bond_and_face_shortest_repeat_degrees": 44.3, "k_mesh": [3, 2, 1], "crystals": ["MoC is indexed in P-6m2, with a = 2.906 Å, c = 2.815 Å, as DFT relaxed it. It started from the Materials Project's entry mp-2305, which PET-MAD relaxed first."], "structure_relaxed_by_PET_MAD": {"cell_angstrom": [[-6.004, -5.424, 0.0], [11.222, -8.136, 0.0], [0.0, 0.0, 28.968]], "elements": ["C", "C", "C", "C", "C", "C", "C", "C", "C", "C", "Mo", "Mo", "Mo", "Mo", "Mo", "Mo", "Mo", "Mo", "Mo", "Mo", "C", "C", "C", "C", "C", "C", "C", "C", "C", "C", "Mo", "Mo", "Mo", "Mo", "Mo", "Mo", "Mo", "Mo", "Mo", "Mo", "C", "C", "C", "C", "C", "C", "C", "C", "C", "C", "Mo", "Mo", "Mo", "Mo", "Mo", "Mo", "Mo", "Mo", "Mo", "Mo", "C", "C", "C", "C", "C", "C", "C", "C", "C", "C", "Mo", "Mo", "Mo", "Mo", "Mo", "Mo", "Mo", "Mo", "Mo", "Mo", "C", "C", "C", "C", "C", "C", "C", "C", "C", "C", "Mo", "Mo", "Mo", "Mo", "Mo", "Mo", "Mo", "Mo", "Mo", "Mo", "Pb", "Pb", "Pb", "Pb", "Pb", "Pb", "Pb", "Pb", "Pb", "Pb", "Pb", "Pb", "Pb", "Pb", "Pb", "Pb", "Pb", "Pb", "Pb", "Pb", "Pb", "Pb", "Pb", "Pb", "Pb", "Pb", "Pb", "Pb", "Pb", "Pb", "Pb", "Pb", "Pb", "Pb", "Pb", "Pb"], "positions_angstrom": [[1.133, -10.462, 5.5], [4.135, -7.75, 5.5], [0.089, -7.75, 5.5], [2.048, -2.326, 5.5], [3.091, -5.038, 5.5], [-0.954, -5.038, 5.5], [-5.0, -5.038, 5.5], [-1.998, -2.326, 5.5], [5.179, -10.462, 5.5], [8.181, -7.75, 5.5], [3.301, -9.628, 5.746], [6.303, -6.916, 5.746], [2.257, -6.916, 5.746], [-1.789, -6.916, 5.746], [5.259, -4.204, 5.746], [1.213, -4.204, 5.746], [-2.832, -4.204, 5.746], [0.17, -1.492, 5.746], [7.346, -9.628, 5.746], [4.344, -12.341, 5.746], [2.307, -8.454, 7.317], [5.309, -5.742, 7.317], [1.264, -5.742, 7.317], [-2.782, -5.742, 7.317], [-1.738, -8.454, 7.317], [0.22, -3.03, 7.317], [7.397, -11.166, 7.317], [10.399, -8.454, 7.317], [6.353, -8.454, 7.317], [3.351, -11.166, 7.317], [1.307, -10.396, 7.6], [4.309, -7.683, 7.6], [0.263, -7.683, 7.6], [2.222, -2.259, 7.6], [3.265, -4.971, 7.6], [-0.781, -4.971, 7.6], [-4.826, -4.971, 7.6], [-1.824, -2.259, 7.6], [5.352, -10.396, 7.6], [8.354, -7.683, 7.6], [0.322, -9.217, 9.179], [3.324, -6.505, 9.179], [-0.722, -6.505, 9.179], [1.237, -1.081, 9.179], [2.28, -3.793, 9.179], [-1.765, -3.793, 9.179], [5.412, -11.929, 9.179], [8.414, -9.217, 9.179], [4.368, -9.217, 9.179], [7.37, -6.505, 9.179], [2.358, -8.433, 9.496], [5.362, -5.722, 9.498], [1.318, -5.722, 9.492], [-2.725, -5.72, 9.487], [-1.683, -8.434, 9.493], [0.279, -3.006, 9.488], [7.451, -11.142, 9.49], [10.452, -8.432, 9.491], [6.407, -8.432, 9.494], [3.403, -11.146, 9.494], [2.434, -9.966, 11.085], [5.436, -7.254, 11.091], [1.388, -7.252, 11.081], [-2.646, -7.253, 11.064], [4.392, -4.538, 11.082], [0.357, -4.534, 11.073], [-3.691, -4.532, 11.066], [-0.686, -1.822, 11.072], [6.481, -9.958, 11.065], [9.482, -7.249, 11.078], [0.402, -9.19, 11.391], [3.399, -6.479, 11.39], [-0.634, -6.469, 11.381], [1.324, -1.046, 11.377], [2.369, -3.758, 11.38], [-1.656, -3.75, 11.371], [5.491, -11.899, 11.38], [8.5, -9.185, 11.386], [4.45, -9.188, 11.384], [7.456, -6.475, 11.392], [6.46, -5.3, 12.91], [3.451, -8.017, 12.903], [-0.596, -8.004, 12.907], [1.4, -2.568, 12.889], [2.41, -5.299, 12.904], [-1.602, -5.278, 12.893], [-5.666, -5.294, 12.897], [-2.648, -2.587, 12.89], [4.519, -10.723, 12.894], [7.512, -8.02, 12.903], [2.515, -9.944, 13.221], [5.51, -7.218, 13.214], [1.418, -7.235, 13.243], [-2.618, -7.194, 13.2], [4.439, -4.529, 13.233], [0.433, -4.491, 13.209], [-3.582, -4.496, 13.16], [-0.618, -1.793, 13.22], [6.53, -9.985, 13.199], [9.542, -7.242, 13.23], [2.45, -14.741, 15.369], [2.803, -11.524, 15.9], [-0.913, -14.53, 15.591], [4.978, -16.63, 15.931], [5.935, -13.082, 15.453], [8.193, -16.84, 15.633], [4.563, -19.807, 15.359], [11.745, -17.404, 15.348], [8.574, -20.029, 15.321], [-0.722, -16.224, 18.329], [0.635, -12.818, 18.17], [2.086, -9.479, 18.436], [2.451, -17.396, 18.193], [3.72, -14.164, 18.494], [5.49, -18.818, 18.416], [7.003, -15.121, 18.322], [8.729, -19.81, 18.468], [10.071, -16.602, 18.353], [1.546, -15.166, 20.991], [2.968, -11.851, 20.991], [-1.615, -13.96, 20.991], [4.707, -16.371, 20.991], [6.129, -13.056, 20.991], [7.868, -17.577, 20.991], [3.286, -19.686, 20.991], [11.029, -18.782, 20.991], [6.447, -20.891, 20.991], [-0.745, -16.221, 23.468], [0.676, -12.906, 23.468], [2.098, -9.591, 23.468], [2.416, -17.426, 23.468], [3.837, -14.111, 23.468], [5.577, -18.631, 23.468], [6.998, -15.316, 23.468], [8.738, -19.837, 23.468], [10.16, -16.522, 23.468]]}, "structure_relaxed_by_DFT": {"cell_angstrom": [[-6.004, -5.424, 0.0], [11.222, -8.136, 0.0], [0.0, 0.0, 28.968]], "elements": ["C", "C", "C", "C", "C", "C", "C", "C", "C", "C", "Mo", "Mo", "Mo", "Mo", "Mo", "Mo", "Mo", "Mo", "Mo", "Mo", "C", "C", "C", "C", "C", "C", "C", "C", "C", "C", "Mo", "Mo", "Mo", "Mo", "Mo", "Mo", "Mo", "Mo", "Mo", "Mo", "C", "C", "C", "C", "C", "C", "C", "C", "C", "C", "Mo", "Mo", "Mo", "Mo", "Mo", "Mo", "Mo", "Mo", "Mo", "Mo", "C", "C", "C", "C", "C", "C", "C", "C", "C", "C", "Mo", "Mo", "Mo", "Mo", "Mo", "Mo", "Mo", "Mo", "Mo", "Mo", "C", "C", "C", "C", "C", "C", "C", "C", "C", "C", "Mo", "Mo", "Mo", "Mo", "Mo", "Mo", "Mo", "Mo", "Mo", "Mo", "Pb", "Pb", "Pb", "Pb", "Pb", "Pb", "Pb", "Pb", "Pb", "Pb", "Pb", "Pb", "Pb", "Pb", "Pb", "Pb", "Pb", "Pb", "Pb", "Pb", "Pb", "Pb", "Pb", "Pb", "Pb", "Pb", "Pb", "Pb", "Pb", "Pb", "Pb", "Pb", "Pb", "Pb", "Pb", "Pb"], "positions_angstrom": [[1.133, -10.462, 5.5], [4.135, -7.75, 5.5], [0.089, -7.75, 5.5], [2.048, -2.326, 5.5], [3.091, -5.038, 5.5], [-0.954, -5.038, 5.5], [-5.0, -5.038, 5.5], [-1.998, -2.326, 5.5], [5.179, -10.462, 5.5], [8.181, -7.75, 5.5], [3.301, -9.628, 5.746], [6.303, -6.916, 5.746], [2.257, -6.916, 5.746], [-1.789, -6.916, 5.746], [5.259, -4.204, 5.746], [1.213, -4.204, 5.746], [-2.832, -4.204, 5.746], [0.17, -1.492, 5.746], [7.346, -9.628, 5.746], [4.344, -12.341, 5.746], [2.307, -8.454, 7.317], [5.309, -5.742, 7.317], [1.264, -5.742, 7.317], [-2.782, -5.742, 7.317], [-1.738, -8.454, 7.317], [0.22, -3.03, 7.317], [7.397, -11.166, 7.317], [10.399, -8.454, 7.317], [6.353, -8.454, 7.317], [3.351, -11.166, 7.317], [1.307, -10.396, 7.6], [4.309, -7.683, 7.6], [0.263, -7.683, 7.6], [2.222, -2.259, 7.6], [3.265, -4.971, 7.6], [-0.781, -4.971, 7.6], [-4.826, -4.971, 7.6], [-1.824, -2.259, 7.6], [5.352, -10.396, 7.6], [8.354, -7.683, 7.6], [0.322, -9.217, 9.179], [3.324, -6.505, 9.179], [-0.722, -6.505, 9.179], [1.237, -1.081, 9.179], [2.28, -3.793, 9.179], [-1.765, -3.793, 9.179], [5.412, -11.929, 9.179], [8.414, -9.217, 9.179], [4.368, -9.217, 9.179], [7.37, -6.505, 9.179], [2.354, -8.435, 9.49], [5.36, -5.723, 9.491], [1.312, -5.724, 9.487], [-2.73, -5.721, 9.485], [-1.689, -8.436, 9.486], [0.27, -3.009, 9.485], [7.448, -11.144, 9.485], [10.448, -8.433, 9.488], [6.402, -8.434, 9.489], [3.398, -11.148, 9.489], [2.415, -9.971, 11.073], [5.42, -7.258, 11.08], [1.363, -7.26, 11.064], [-2.678, -7.261, 11.057], [4.368, -4.545, 11.066], [0.328, -4.54, 11.065], [-3.709, -4.538, 11.068], [-0.714, -1.829, 11.069], [6.455, -9.964, 11.058], [9.455, -7.256, 11.072], [0.371, -9.198, 11.38], [3.371, -6.489, 11.374], [-0.669, -6.482, 11.374], [1.296, -1.055, 11.358], [2.335, -3.77, 11.365], [-1.691, -3.76, 11.368], [5.466, -11.908, 11.363], [8.469, -9.194, 11.376], [4.423, -9.196, 11.373], [7.429, -6.483, 11.383], [6.429, -5.3, 12.902], [3.418, -8.019, 12.896], [-0.639, -8.024, 12.889], [1.36, -2.574, 12.876], [2.37, -5.318, 12.878], [-1.634, -5.302, 12.888], [-5.68, -5.297, 12.891], [-2.683, -2.584, 12.899], [4.491, -10.744, 12.877], [7.484, -8.033, 12.905], [2.489, -9.948, 13.194], [5.476, -7.232, 13.188], [1.39, -7.24, 13.203], [-2.66, -7.212, 13.181], [4.403, -4.544, 13.193], [0.406, -4.511, 13.184], [-3.626, -4.51, 13.158], [-0.644, -1.789, 13.196], [6.498, -9.994, 13.178], [9.525, -7.258, 13.202], [2.441, -14.781, 15.373], [2.822, -11.513, 15.857], [-0.87, -14.518, 15.614], [5.019, -16.627, 15.886], [5.902, -13.097, 15.456], [8.295, -16.864, 15.696], [4.519, -19.789, 15.35], [11.748, -17.403, 15.344], [8.567, -20.061, 15.294], [-0.688, -16.223, 18.328], [0.674, -12.859, 18.103], [2.121, -9.569, 18.428], [2.455, -17.399, 18.144], [3.78, -14.124, 18.46], [5.545, -18.708, 18.399], [7.008, -15.194, 18.326], [8.781, -19.78, 18.47], [10.192, -16.515, 18.338], [1.552, -15.157, 20.876], [2.973, -11.842, 20.876], [-1.61, -13.951, 20.876], [4.713, -16.362, 20.876], [6.134, -13.047, 20.876], [7.874, -17.567, 20.876], [3.291, -19.677, 20.876], [11.035, -18.773, 20.876], [6.452, -20.882, 20.876], [-0.74, -16.211, 23.353], [0.682, -12.896, 23.353], [2.103, -9.582, 23.353], [2.421, -17.417, 23.353], [3.843, -14.102, 23.353], [5.582, -18.622, 23.353], [7.004, -15.307, 23.353], [8.743, -19.827, 23.353], [10.165, -16.513, 23.353]]}, "work_of_adhesion_is_capped": "The calculated work to part is larger than the metal's own work of cohesion, so the work of adhesion is the latter. The work to part is the interface's, and a margin of under about 0.1 J/m² doesn't settle which would break first.", "notes_on_the_results": {"warnings": ["The first layer's atoms have moved sideways against one another by 0.9 Å in rms, so that layer has turned or rearranged under the rest of the film, and the results are for that structure. In PET-MAD this placing takes 1.33 J/m² to part, against a median of 1.30 for all 16."]}, "run_times": ["search of a film's placings with PET-MAD (136 atoms): 143 s on 16 vCPUs (AMD EPYC).", "r²SCAN+rVV10 relaxation of a slab, 5 runs (36 to 136 atoms): 31 to 931 s each on 16 vCPUs (AMD EPYC)."]}